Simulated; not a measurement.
{"formula": "Rb2CuRhCl6", "space_group": "Fm-3m", "property": "band gap under pressure", "method": {"name": "r²SCAN, from cells of slightly less and more volume with the shape and atoms relaxed, at 0 K", "program": "dft", "known_error": "In our tests of r²SCAN on nine mostly stiff crystals without moments, the gap's dE/d ln V was on average 1.0 eV from the measured one and its dE/dP 7 meV per GPa, though a soft crystal's error per GPa can be many times that."}, "notes": ["The remaining notes are on the crystal's structure and ground state.", "r²SCAN binds monovalent Cu in halides too weakly against divalent Cu and the metal, by 0.3 to 0.5 eV for each Cu atom in our tests against measurement. So it makes the real CuCl, CuBr and CuI unstable, and halides with less Cu too stable.", "r²SCAN puts Cu's and Ag's filled d levels too high, so such a compound's gap is typically 1 to 2 eV too narrow, and can close."], "caution": "Some of these results are doubtful; see the notes after them.", "structure": {"cell": {"a": 9.756}, "sites": [["Rb", "8c", 0.25, 0.25, 0.25], ["Cu", "4a", 0, 0, 0], ["Rh", "4b", 0.5, 0.5, 0.5], ["Cl", "24e", 0.2544, 0, 0]], "relaxed_in": "r²SCAN", "starting_structure": "a calculated one from the Alexandria database"}, "values": {"gap_slope_with_pressure_meV_per_GPa": 0.7, "gap_slope_with_log_volume_eV": -0.03, "least_direct_gap_slope_with_log_volume_eV": -0.29, "hydrostatic_bulk_modulus_GPa": 44.2}, "ground_state": {"method": "r²SCAN", "program": "dft", "energy_above_hull_meV_per_atom": 16, "band_gap_eV": 0.58, "magnetic_order": "none"}, "notes_on_the_results": {"notes": ["With 2% less and more volume (steps of 0.02 in ln V), and the shape and atoms relaxed, the pressure changes by +0.94 and −0.83 GPa, which is a bulk modulus of 44.2 GPa.", "The r²SCAN gap changes by +1 meV when squeezed and by 0 meV when stretched, so dE/d ln V is −0.03 eV and dE/dP is 0.7 meV per GPa.", "The least direct gap changes by +6 meV when squeezed and by −5 meV when stretched, so its dE/d ln V is −0.29 eV and its dE/dP is 6.5 meV per GPa.", "A slope of under 1 eV in the volume is within the method's error, so even its sign is unsure."]}, "run_times": {"this_property": ["r²SCAN relaxation in a fixed cell, 3 runs (10 atoms, 6×6×6 k-mesh): from 14 s to 27 s (both of those: 3 steps) on 4 vCPUs (Intel Xeon), summing to 62 s.", "r²SCAN single point with band energies, 3 runs (10 atoms, 5×5×5 k-mesh, bands at 22 k-points): 8 to 11 s each on 4 vCPUs (Intel Xeon), summing to 29 s.", "Together these used 6.1 vCPU-minutes."]}}